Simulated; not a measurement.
{"formula": "Cu2FeGeS4", "space_group": "I-42m", "property": "phonon spectrum", "method": {"name": "harmonic phonons by finite displacements in r²SCAN", "program": "The DFT code for the forces and phonopy 4.13 for the interpolation, with our own scripts for the force constants and sums", "known_error": "In our tests of r²SCAN on magnetic insulators, mostly with a U, the highest optical frequency at Γ, without any longitudinal shift, was typically 1% from the measured one and at worst 35% (17 crystals), and the entropy, which lacks the spins' part, up to 22% too low (4)."}, "notes": ["The force constants are from frozen waves at 6 distinct wavevectors, on a superlattice that is at least 10 Å across.", "Its magnetic state has less symmetry than its space group, as has any distortion that comes with it, which can split modes, and where it makes two kinds of one named point, the softer is listed.", "The LO–TO splitting is from Born charges and ε∞ found by perturbation theory with PBEsol+U, on the crystal as relaxed in PBEsol+U, with a U of 3.5 eV on Fe, so the longitudinal modes and the highest frequency are less sure than the rest.", "The optical frequencies at Γ are without the shift of the longitudinal modes.", "The sums over the modes are given whether or not the crystal survives to each temperature, and leave out anharmonicity, thermal expansion and the spins' part.", "An instability between the calculated wavevectors could be missed, as could a weak one to a uniform strain.", "The Debye temperature is that of a Debye spectrum with the same mean frequency, and can lie far from the usual one, which rests on the sound waves.", "The dispersion's lines are in the reciprocal axes of the conventional cell, and run from Γ up to the wave that doubles the primitive cell. A point with * is interpolated, which is least sure for the lowest branches, and can make a real mode imaginary. At ζ = 0 the longitudinal modes have their shift for that direction. The moments make some equivalent directions unlike. Each line is only one of those, and its indices don't say which.", "Wavevectors q are in the reciprocal axes of the conventional cell.", "The remaining notes are on the crystal's structure and ground state.", "r²SCAN can choose the wrong magnetic order, or give one to a crystal that really has none."], "caution": "The crystal's structure or ground state is in some doubt; see the notes after the results.", "structure": {"cell": {"a": 5.313, "c": 10.437}, "sites": [["Cu", "4d", 0, 0.5, 0.25], ["Fe", "2a", 0, 0, 0], ["Ge", "2b", 0, 0, 0.5], ["S", "8i", 0.2452, 0.2452, 0.3741]], "relaxed_in": "r²SCAN", "starting_structure": "a measured one from the Crystallography Open Database"}, "values": {"has_imaginary_modes": false, "highest_frequency_cm-1": 381, "optical_frequencies_at_gamma_cm-1": [91, 91, 92, 113, 113, 116, 170, 190, 190, 264, 265, 291, 294, 305, 305, 320, 321, 329, 356, 356, 360], "highest_longitudinal_frequency_at_gamma_cm-1": 371, "frequencies_at_zone_boundary_cm-1": {"q = (1/2, 1/2, 0)": [65, 73, 73, 73, 74, 87, 104, 105, 158, 163, 185, 190, 260, 272, 289, 292, 298, 312, 316, 320, 330, 354, 354, 373], "q = (1/2, 0, 1/2)": [66, 74, 81, 83, 103, 106, 112, 130, 150, 156, 170, 174, 273, 282, 283, 296, 299, 304, 309, 312, 316, 354, 368, 373], "q = (0, 0, 1)": [71, 71, 80, 88, 88, 98, 98, 105, 126, 146, 194, 194, 268, 268, 293, 293, 300, 300, 315, 319, 320, 357, 358, 381]}, "dispersion_cm-1": {"(ζ, 0, 0)": {"ζ = 0": [0, 0, 0, 91, 91, 92, 113, 113, 116, 170, 190, 190, 265, 270, 291, 294, 305, 312, 320, 321, 329, 356, 360, 370], "ζ = 1/4*": [44, 52, 72, 87, 90, 100, 109, 112, 125, 170, 181, 185, 270, 275, 288, 293, 305, 309, 315, 316, 321, 355, 363, 373], "ζ = 1/2*": [70, 75, 81, 81, 102, 106, 111, 130, 146, 160, 168, 175, 276, 279, 285, 294, 299, 303, 310, 312, 319, 354, 368, 373], "ζ = 3/4*": [70, 75, 79, 92, 97, 101, 102, 116, 135, 152, 184, 188, 271, 272, 289, 291, 300, 301, 311, 314, 323, 356, 365, 375], "ζ = 1": [71, 71, 80, 88, 88, 98, 98, 105, 126, 146, 194, 194, 268, 268, 293, 293, 300, 300, 315, 319, 320, 357, 358, 381]}, "(ζ, ζ, 0)": {"ζ = 0": [0, 0, 0, 91, 91, 92, 113, 113, 116, 170, 190, 190, 265, 270, 291, 294, 305, 312, 320, 321, 329, 356, 360, 370], "ζ = 1/8*": [26, 35, 59, 90, 91, 93, 110, 111, 123, 170, 183, 190, 265, 275, 290, 294, 304, 309, 319, 319, 324, 356, 360, 372], "ζ = 1/4*": [46, 66, 86, 86, 89, 99, 100, 115, 134, 168, 172, 190, 266, 282, 285, 297, 298, 310, 313, 319, 321, 356, 359, 374], "ζ = 3/8*": [59, 77, 78, 83, 84, 88, 100, 107, 154, 161, 179, 190, 264, 274, 291, 294, 298, 309, 315, 320, 325, 355, 357, 373], "ζ = 1/2": [65, 73, 73, 73, 74, 87, 104, 105, 158, 163, 185, 190, 260, 272, 289, 292, 298, 312, 316, 320, 330, 354, 354, 373]}, "(0, 0, ζ)": {"ζ = 0": [0, 0, 0, 91, 91, 92, 113, 113, 116, 170, 190, 190, 264, 265, 291, 294, 305, 305, 320, 327, 329, 356, 356, 371], "ζ = 1/4*": [24, 24, 40, 90, 91, 91, 111, 111, 114, 168, 191, 191, 265, 265, 293, 294, 304, 304, 319, 320, 332, 356, 356, 373], "ζ = 1/2*": [46, 46, 77, 86, 91, 91, 107, 107, 111, 164, 192, 192, 266, 266, 293, 297, 302, 302, 309, 320, 330, 356, 357, 376], "ζ = 3/4*": [63, 63, 82, 89, 89, 101, 101, 106, 109, 155, 194, 194, 268, 268, 293, 296, 300, 301, 308, 320, 325, 357, 357, 380], "ζ = 1": [71, 71, 80, 88, 88, 98, 98, 105, 126, 146, 194, 194, 268, 268, 293, 293, 300, 300, 315, 319, 320, 357, 358, 381]}}, "density_of_states": {"bin_width_cm-1": 20, "percent_of_modes": [0, 0, 2, 9, 12, 10, 2, 3, 6, 5, 0, 0, 0, 7, 12, 15, 4, 5, 7, 0]}, "mean_frequency_cm-1": 214, "mean_frequency_by_element_cm-1": {"Cu": 122, "Fe": 175, "Ge": 198, "S": 274}, "debye_temperature_of_the_mean_frequency_K": 411, "widest_gap_cm-1": 66, "branch_groups": [{"branches": 12, "range_cm-1": [0, 194], "kinetic_energy_percent": {"Cu": 45, "S": 19, "Fe": 18, "Ge": 17}}, {"branches": 9, "range_cm-1": [260, 338], "kinetic_energy_percent": {"S": 84}}, {"branches": 3, "range_cm-1": [354, 381], "kinetic_energy_percent": {"S": 72, "Ge": 27}}], "zero_point_energy_meV_per_atom": 39.8, "vibrational_free_energy_meV_per_atom": {"50 K": 39, "100 K": 36, "200 K": 20, "298 K": -6, "600 K": -126, "1000 K": -345}, "vibrational_entropy_J_per_K_mol_atoms": {"50 K": 3.0, "100 K": 9.4, "200 K": 20.9, "298 K": 29.4, "600 K": 45.9, "1000 K": 58.4}, "isochoric_heat_capacity_J_per_K_mol_atoms": {"50 K": 6.0, "100 K": 12.8, "200 K": 20.0, "298 K": 22.4, "600 K": 24.3, "1000 K": 24.7}, "isochoric_specific_heat_at_298_K_J_per_g_K": 0.468, "mean_on_site_force_constant_N_per_m": {"Cu": 71, "Fe": 126, "Ge": 221, "S": 156}, "rms_displacement_along_one_axis_at_298_K_Å": {"Cu": 0.117, "Fe": 0.099, "Ge": 0.086, "S": 0.092}, "rms_displacement_along_one_axis_at_0_K_Å": {"Cu": 0.052, "Fe": 0.048, "Ge": 0.041, "S": 0.05}, "rms_displacement_by_axis_at_298_K_Å": {"Cu": {"c": 0.118, "perpendicular to c": 0.117}, "Fe": {"c": 0.106, "perpendicular to c": 0.095}, "Ge": {"c": 0.087, "perpendicular to c": 0.086}, "S": {"c": 0.091, "perpendicular to c": 0.093}}}, "ground_state": {"method": "r²SCAN", "program": "dft", "energy_above_hull_meV_per_atom": 0, "magnetic_order": "antiferromagnetic"}, "notes_on_the_results": {"notes": ["The zone's boundary is listed only where a wave doubles the cell. The softest mode there has 78% of its kinetic energy on Cu and 22% on S, and moves the atoms mostly perpendicular to c. Cu moves furthest.", "The forces are those of its calculated antiferromagnetic order at 0 K.", "The remaining notes are on the crystal's structure and ground state.", "Without a U, the gap in r²SCAN of a compound with moments on an open d shell can be several times too narrow."]}, "run_times": {"this_property": ["r²SCAN single point, 114 runs (spin-polarised): from 47 s (16 atoms, 192 k-points) to 5.2 min (32 atoms, 96 k-points) on 16 vCPUs, summing to 3.7 h.", "PBEsol+U single point, 4 runs (16 atoms, spin-polarised): from 15 s to 22 s (both of those: 30 k-points) on 4 vCPUs (AMD EPYC), summing to 67 s.", "PBEsol+U single point, 2 runs (16 atoms, spin-polarised): 22 s (144 k-points) and 31 s (160 k-points) on 16 vCPUs (AMD EPYC).", "PBEsol+U search for the lowest filling of the orbitals, 2 runs (16 atoms, spin-polarised, light settings): 15 s (12 k-points) and 25 s (15 k-points) on 4 vCPUs (AMD EPYC).", "PBEsol+U relaxation (16 atoms, 64 k-points, spin-polarised, 5 steps): 31 s on 16 vCPUs (AMD EPYC).", "PBEsol+U single point with band energies, 2 runs (16 atoms, 144 k-points, spin-polarised): 32 s (bands at 20 k-points) and 59 s (bands at 142 k-points) on 16 vCPUs (AMD EPYC).", "PBEsol+U DFPT permittivity and Born charges with their ground state (16 atoms, 100 k-points, 240-point k-mesh for the field's response in a reduced basis, spin-polarised): 7.2 min on 32 vCPUs (AMD EPYC).", "phonopy, phonon spectrum and thermal properties from given force constants (8 atoms): 4 s on 4 vCPUs (Intel Xeon).", "phonopy, phonon density of states from given force constants (8 atoms): 2 s on 4 vCPUs (Intel Xeon).", "phonopy, phonon dispersion from given force constants (8 atoms): 1 s on 4 vCPUs (Intel Xeon).", "Together these used 64 vCPU-hours."]}}